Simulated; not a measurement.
{"subject": "Diffusion of one Mo adatom on two layers of pseudomorphic Cu on Co(0001)", "series": ["Adatoms on two layers of pseudomorphic Cu on Co(0001), in which the adatom changes", "Mo adatoms on Co(0001), with a pseudomorphic cap beneath them, in which the cap changes"], "substrate": "The cell has Co₄₈Cu₃₂ and one adatom, in 10.06 × 10.06 Å at 60°, and is 24.0 Å high. It was cut from the hcp crystal (a = 2.516 Å in RPBE, and r²SCAN+rVV10's c/a of 1.626), with close-packed rows along x, and its lowest 32 atoms are held. The added element's arrangement is a chosen model, begun on the sites that continue the metal's own stacking, and wasn't compared with others, such as mixed, clustered or misfitted ones. In RPBE the slab's moments of over 0.3 μB are all parallel. The clean slab was relaxed in each semilocal method, also from one random shake, which found nothing lower by over 0.02 eV. No other reconstruction was tried, whatever the real face does.", "method": {"RPBE": "Plane-wave PAW in the DFT code, with a cutoff of 420 eV (the middle of a smooth one), 3 × 3 k-points centred on Γ, Gaussian smearing of 0.15 eV extrapolated to zero, and a dipole correction. Spin is collinear, with a free moment. Each site and saddle is converged to 0.03 eV/Å on DFT's own forces, and each saddle's DFT curvature along its path is negative or nearly zero, unless a doubt says otherwise. Forces had an SCF tolerance of 1e-6 eV an atom, which is looser than the default. Each energy had the default, and the program's search for lower electronic states. In a magnetic slab that search keeps the order of the slab's moments.", "r²SCAN+rVV10": "Converged in the same way at its own lattice constant (-2.1%), with a cutoff of 510 eV. Its points began at RPBE's, and it had no search of its own for other sites or paths.", "search": "The learned potential PET-OMat-S v1.0.0, corrected to this case's 23 RPBE points, proposed the structures. From 6 unlike places it found 1 site and traced 2 paths between sites, and 6 exchanges with one surface atom, of which DFT followed the lowest if it came within about 0.6 eV of the hops. Every energy here is DFT's, but which sites a saddle joins, and the stability of each point in other directions, rest on that corrected potential. An exchange that DFT didn't follow can still end far below the adatom's lowest site.", "left_out": "The energies have no zero-point or thermal part, and no spin–orbit coupling. The cell is neutral, and the surface has no defects but those named."}, "known_errors": ["No measurement on a strained, capped, alloyed or partly covered metal was compared. Against 87 measured barriers on flat faces, mostly of metals, r²SCAN+rVV10's median error is 26% (0.08 eV), more often too high than too low, which misses our mark of 20%. Between cases that share an adatom or a substrate and differ by over 0.1 eV, it has the right order in 169 of 186 pairs, with a mean error of 47% of the mean difference. The measurements have errors too, and those of different laboratories sometimes differ severalfold. On the 67 that all three have, the median errors are 25% in r²SCAN+rVV10, 26% in PBEsol and 19% in RPBE.", "Against 26 measured adsorption energies of metal atoms, nearly all on metals, r²SCAN+rVV10's median error is 26% (0.53 eV; always guessing the measured median gives 15%), and it binds too strongly in 21. That misses our mark of 10%.", "A harder search from other starts, begun on another potential, was made for 24 random cases of this sort. It changed none of 31 barriers by over 0.03 eV, and 2 more had a value in only one of the searches. Rearranged structures are only met by chance, and it met one over 0.1 eV below the usual search's lowest in 1 of those cases. In one its lowest site was 1.6 eV (20%) higher.", "In 15 random cases on flat metals, two more layers with a finer k-mesh and more vacuum changed barriers by a mean of 0.01 eV (2% of their mean size) and at most 0.03 eV, and adsorption energies by a mean of 0.04 eV (1% or less of their mean size) and at most 0.14 eV. In 1 case the larger cell gave no barrier. In one more the two cells' lowest sites were unlike structures, 2.8 eV apart.", "In 11 random cases on flat metals, a wider cell changed barriers by a mean of 0.01 eV (3% of their mean size) and at most 0.07 eV, and adsorption energies by a mean of 0.04 eV (1% of their mean size) and at most 0.11 eV. In one more the two cells' lowest sites were unlike structures, 1.1 eV apart."], "meanings": "An adsorption energy is from the clean slab and the free atom, and is negative where the atom binds. A barrier for hopping is the highest saddle on the lowest route that was found from the adatom's lowest site to a copy of it, less that site's energy. A structure counts as rearranged, and not as a site, if an atom of the slab has left its place, or if the adatom lies over 2 Å below where it would touch the slab from above (by covalent radii).", "energies_eV": {"barrier for hopping, in the easiest direction": {"RPBE": 0.011, "r²SCAN+rVV10": 0.009}, "adsorption energy": {"RPBE": -2.07, "r²SCAN+rVV10": -2.579}}, "rates_per_second": {"about": "At 25, 100, 250 and 400 °C, for crossing one copy of that saddle from the site that its barrier counts from, by transition-state theory with no tunnelling or recrossing. Every method takes RPBE's prefactors, which treat the adatom alone, on a held slab, as a quantum harmonic oscillator. The prefactors haven't been checked against measurements, and an error of 0.1 eV in a barrier changes a rate 49-fold at 25 °C and 5.6-fold at 400 °C.", "hopping, in the easiest direction": {"prefactor": "1.3e12, 1.3e12, 1.3e12, 1.3e12 (from vibrations of 1.2, 2.0 and 4.1 THz at the site, and 1.8 and 4.0 THz across the saddle)", "RPBE": "8.5e11, 9.3e11, 1.0e12, 1.1e12", "r²SCAN+rVV10": "9.2e11, 9.9e11, 1.1e12, 1.1e12"}}, "routes_in_RPBE": {"barrier for hopping, in the easiest direction": "Routes of this height span the whole plane. On the corrected potential one of them has 2 moves, of 2.0 and 0.5 Å, and advances by (1.3, -2.2) Å."}, "sites_and_saddles_in_RPBE": {"lowest site": {"place": "0.3 Å from an fcc hollow (above no atom of the second layer)", "nearest_neighbours_A": "2 Cu at 2.56, 1 Cu at 2.69", "height_over_the_clean_slab's_outermost_atom_A": 2.06, "most_displaced_atom_of_the_slab": "Cu, by 0.14 Å", "adatom's_Bader_charge_e": 0.39, "adatom's_Hirshfeld_moment_muB_along_the_top_layer's": -3.96, "change_in_the_work_function_eV": -0.81, "atoms_around_the_adatom_A": "Mo 0.00 0.00 0.00; Cu -1.30 -0.41 -2.16; Cu 1.30 -0.41 -2.16; Cu 0.00 1.77 -2.02; Cu 0.00 -2.53 -1.93; Cu 2.51 1.78 -2.01; Cu -2.51 1.78 -2.01; Cu 2.52 -2.58 -2.04; Cu -2.52 -2.58 -2.04"}, "saddle of the hop": {"energy_over_the_lowest_site_eV": 0.011, "place": "0.2 Å from an hcp hollow (above an atom of the second layer)", "nearest_neighbours_A": "2 Cu at 2.58, 1 Cu at 2.66", "height_over_the_clean_slab's_outermost_atom_A": 2.08, "most_displaced_atom_of_the_slab": "Cu, by 0.12 Å", "adatom's_Bader_charge_e": 0.39, "adatom's_Hirshfeld_moment_muB_along_the_top_layer's": -3.99, "change_in_the_work_function_eV": -0.82, "adatom's_rough_share_of_the_motion_along_the_path": 0.82, "atoms_around_the_adatom_A": "Mo 0.00 0.00 0.00; Cu -1.30 0.52 -2.16; Cu 1.30 0.52 -2.16; Cu 0.00 -1.68 -2.06; Cu 0.00 2.65 -1.97; Cu 2.51 -1.66 -2.02; Cu -2.51 -1.66 -2.03"}}, "clean_surface": {"work_function_eV": {"RPBE": 4.67, "r²SCAN+rVV10": 4.9}, "top_layer's_d_band_centre_from_the_Fermi_level_eV": {"RPBE": {"Cu": -2.49}}, "largest_Hirshfeld_moment_of_an_atom_muB": {"RPBE": 1.75, "r²SCAN+rVV10": 1.82}}, "free_atom": {"moment_muB": {"RPBE": 6.0, "r²SCAN+rVV10": 6.0}}, "run_times": ["r²SCAN+rVV10 relaxation of a bulk metal in the DFT code (2 atoms): 14 s on 8 vCPUs (AMD EPYC).", "r²SCAN+rVV10 relaxation of a clean slab (80 atoms): 447 s on 16 vCPUs (AMD EPYC).", "RPBE relaxation of a bulk metal in the DFT code (2 atoms): 13 s on 8 vCPUs (AMD EPYC).", "RPBE relaxation of a clean slab, 2 runs (80 atoms): 36 to 217 s each on 16 vCPUs (AMD EPYC).", "search for sites and paths on the learned potential PET-OMat-S v1.0.0 (81 atoms): 217 s on 8 vCPUs (AMD EPYC).", "RPBE single points that steer the search in the DFT code, 3 runs (81 atoms): 135 to 317 s each on 16 vCPUs (AMD EPYC).", "search for sites and paths on the learned potential PET-OMat-S v1.0.0, corrected to the DFT points so far, 5 runs (81 atoms): 75 to 187 s each on 8 vCPUs (AMD EPYC).", "RPBE points that settle a minimum, and its search for lower states, in the DFT code, 2 runs (81 atoms): 291 to 376 s each on 16 vCPUs (AMD EPYC).", "RPBE points that settle a saddle, and its search for lower states, in the DFT code, 5 runs (81 atoms): 491 to 2,163 s each on 16 vCPUs (AMD EPYC, Intel Xeon).", "RPBE single point of a clean slab, with the search for lower states, in the DFT code (80 atoms): 552 s on 16 vCPUs (Intel Xeon).", "RPBE states of a free atom in the DFT code (1 atoms): 9 s on 8 vCPUs (AMD EPYC).", "RPBE single points for the adatom's vibrations in the DFT code, 2 runs (81 atoms): 268 to 308 s each on 16 vCPUs (AMD EPYC, AMD EPYC 9R45).", "r²SCAN+rVV10 single point of a clean slab, with the search for lower states, in the DFT code (80 atoms): 523 s on 16 vCPUs (AMD EPYC).", "r²SCAN+rVV10 states of a free atom in the DFT code (1 atoms): 32 s on 8 vCPUs (AMD EPYC).", "r²SCAN+rVV10 points that settle a minimum, and its search for lower states, in the DFT code (81 atoms): 703 s on 16 vCPUs (AMD EPYC).", "r²SCAN+rVV10 points that settle a saddle, and its search for lower states, in the DFT code, 2 runs (81 atoms): 776 to 1,277 s each on 16 vCPUs (AMD EPYC, AMD EPYC 9755)."]}